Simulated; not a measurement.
{"formula": "Ag2Au2Zn7", "space_group": "C2/m", "property": "optical response and colour of a metal", "method": {"name": "r²SCAN", "program": "dft", "known_error": "In our tests on 21 metals, its reflectance near 633 nm missed the measured one by 4 percentage points in the median, but by 19 to 28 in copper, TiN and AuAl₂, and in an earlier test by 38 in VN."}, "notes": ["The spectrum is that of independent particles, without local fields or spin–orbit coupling. The free electrons' damping isn't calculated, but taken as 0.1 eV. The transitions between bands are smeared by 0.1 eV, and their lifetimes, which would smooth peaks and dips, are left out.", "A reflectance is a flat surface's at normal incidence, and the colour is that of its mirror reflection in daylight. They and ε are means over polarisations. The film is free-standing and has that mean ε, and the sunlight is AM1.5G. The sphere is far smaller than the wavelength, and a value for a range is a mean over photon energy.", "The lowest plasmon is taken as the first energy at which ε₁ rises through zero with an ε₂ under 2, or under 5 if that zero is sharp. The strongest peak of energy loss can lie far higher. Over 8 eV ε₁ often grazes zero, so the plasmon can be many eV wide, and another zero could have counted. Its energy hasn't been tested against measurement."], "structure": {"cell": {"a": 14.603, "b": 3.677, "c": 6.411, "beta": 104.42}, "sites": [["Ag", "4i", 0.4506, 0, 0.2694], ["Au", "4i", 0.3564, 0, 0.8069], ["Zn", "2a", 0, 0, 0], ["Zn", "4i", 0.089, 0, 0.4502], ["Zn", "4i", 0.183, 0, 0.9091], ["Zn", "4i", 0.2758, 0, 0.3681]], "relaxed_in": "r²SCAN", "starting_structure": "a calculated one from the Alexandria database"}, "values": {"unscreened_plasma_energy_of_free_electrons_eV": 7.89, "least_unscreened_plasma_energy_over_polarisations_eV": 7.3, "polarisation_of_plasmon_and_onset": "in the direction in which the crystal conducts best", "lowest_plasmon_eV": 9.7, "interband_onset_eV": null, "reflectance_percent": {"450 nm": 70, "550 nm": 75, "633 nm": 77, "650 nm": 77}, "permittivity_at_633_nm": {"ε1": -20, "ε2": 18}, "interband_ε2": {"0.5 eV": 95, "0.75 eV": 44, "1 eV": 26, "1.25 eV": 25, "1.5 eV": 23, "2 eV": 17, "3 eV": 9.5, "5 eV": 3.3}, "plasmonic_quality_−ε1/ε2_at_633_nm": 1.1, "colour_CIELAB": {"L*": 90, "a*": -1, "b*": 4, "C*": 4}, "sunlight_absorbed_by_an_opaque_piece_percent": 20, "daylight_through_a_10_nm_film_percent": 22, "width_of_hyperbolic_range_eV": 0.0, "absorption_of_a_small_sphere_in_water_um2_per_um3": {"400 to 700 nm": 13, "700 to 1350 nm": 2.3}, "mean_interband_ε2_from_800_to_2500_nm": 36}, "ground_state": {"method": "r²SCAN", "program": "dft", "energy_above_hull_meV_per_atom": 32, "magnetic_order": "none"}, "notes_on_the_results": {"notes": ["The free electrons' plasma energy is 7.89 eV (8.3 along b, 8.1 at 39° from c and 7.3 at 24° from a). The plasmon is given for light polarised in the direction in which the crystal conducts best. With the transitions between bands, the lowest plasmon lies at 9.70 eV, where that polarisation's ε₁ rises through zero and ε₂, with the free electrons' part, is 2.0.", "For light polarised in the direction in which the crystal conducts best, the ε₂ of the transitions between bands is already over 1 at 0.3 eV, the lowest energy that is looked at, so no onset is given. A clear window, in which it stays under 1 just above the plasmon, is looked for only where the plasmon lies under 5 eV.", "The absorption of a small sphere of it in water has no strong, clear peak between 0.5 and 5 eV, but rises to 164 μm² per μm³ by 5 eV. The sphere's plasmon needs ε₁ near −3.5 and a small ε₂."]}, "run_times": {"this_property": ["r²SCAN single point with independent-particle optics (11 atoms, 405 k-points, 133 bands, k·p interpolation between the k-points): 73 s on 16 vCPUs (AMD EPYC)."]}}